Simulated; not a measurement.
{"formula": "SrF2", "space_group": "Fm-3m", "property": "the optical frequencies, with the atoms that move in each", "method": {"name": "lattice dynamics at Γ, starting from the crystal as relaxed in revPBE", "program": "our DFT code", "run_in": "revPBE", "as_run": ["Our DFT code calculated the vibrations at Γ by perturbation theory in revPBE, for the relaxed crystal."], "in_general": "The harmonic frequencies at the zone centre of the primitive cell are calculated in the ground state's own method and magnetic order, for a metal or an insulator. They leave out the longitudinal shift, anharmonicity and the rest of the zone, so they can't show that a crystal is stable. Against 15 or more crystals' measurements, r²SCAN's and HSE06's highest frequency was typically 2 or 3% off, more if soft. Our DFT code gives the force constants, or VASP the forces on displaced atoms, from which our own scripts take them. The scripts impose the crystal's symmetry and the acoustic sum rule, and find the modes."}, "notes": ["Our DFT code calculated the vibrations at Γ by perturbation theory in revPBE, for the relaxed crystal."], "structure": {"cell": {"a": 5.938}, "sites": [["Sr", "4a", 0, 0, 0], ["F", "8c", 0.25, 0.25, 0.25]], "relaxed_in": "revPBE", "starting_structure": "a measured one from the Crystallography Open Database"}, "values": {"lowest_optical_vibration_at_Γ_in_cm⁻¹": 176, "highest_vibration_at_Γ_without_the_longitudinal_shift_in_cm⁻¹": 258}, "notes_on_the_results": {"notes": ["Optical vibrations at Γ in cm⁻¹, each with the element that has the largest share of its kinetic energy: 176 (×3, 70% F), 258 (×3, 100% F). In a polar crystal these are the transverse frequencies.", "Each element's frequency in cm⁻¹, if one of its atoms moved in every primitive cell, all in step, with the other atoms held, as a root mean square over sites and directions: Sr 97 and F 210. The root mean square of all the frequencies at Γ, with the three acoustic ones as zero, is 180 cm⁻¹."]}, "run_times": {"this_calculation": ["Our DFT code, revPBE DFPT Γ-point phonons with their ground state (3 atoms, 6×6×6 k-mesh): 3 s on 4 vCPUs (Intel Xeon)."]}}